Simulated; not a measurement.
{"material": "amorphous Al₀.₇Ta₀.₃O₁.₅₄N₀.₁₇ on GaN", "family": "amorphous insulators on GaN and silicon carbide", "design": {"channel": "GaN", "host": "Al", "guest": "Ta", "share": 0.3, "nitrogen": 0.1}, "what": "one periodic stack of amorphous Al₀.₇Ta₀.₃O₁.₅₄N₀.₁₇ and GaN(0001), with two interfaces", "formula": "Al31Ga120Ta13H18N128O76", "method": "Quenched from the melt with the learned potential PET-MAD, and partly relaxed in r²SCAN with the channel's inner planes held. The barriers use this stack's line-up, HSE06 edges for the channel, and dielectric-dependent PBE0 edges for the vibrating glass. The channel is two mirrored halves, whose backs are capped with hydrogen and face each other across a gap.", "check_against_measurements": {"summary": "Barriers for holes were compared with 18 photoemission values from three groups, mostly of simple oxides on GaN. A change of insulator within one group's values was 0.63 eV off, against 1.03 eV for predicting no change, but among the metal oxides alone it was hardly better than predicting no change. Barriers for electrons failed the same check (1.6 eV off, no better than no change), and oxynitrides, the interface's own dipole and the other properties are unchecked.", "properties": {"barrier for holes": {"bar": "missed, with an error in a change of 0.63 eV, where 0.5 was allowed and predicting no change gives 1.03", "least_change_taken_as_resolved": "0.65 eV"}}, "failed": {"barrier for electrons": "an error in a change of 1.63 eV, against a bar of 0.50 and 1.60 for predicting no change"}}, "known_limit": "Against 12 measured cases on GaN and SiC, ten of this method's conduction edges were within about 0.8 eV, as often high as low. MgO's was about 3 eV too low, and that of an oxide of Al and Ti 1.5 eV too high. So a change in the barrier for electrons between insulators was no better than predicting none.", "caveats": ["By our own rule, a cell is partly crystallised if its cations' strongest Bragg peak is over half a perfect crystal's. Glassy ones have 0.15 to 0.4 of it, and some lie between.", "The hybrid's gaps of these glasses can miss those of real films by about 2 eV either way. Silica's is 9.9 eV against a measured 8.9 (Afanas'ev and Stesmans, 2000), and MgO's barriers on GaN are 2.3 eV for holes and 0.1 for electrons, against a measured 1.2 and 2.8 (Supardan and colleagues, 2019)."], "against_photoemission": "This very pair wasn't compared. In the check's Al₂O₃ on GaN, the insulator's conduction edge over the channel's valence edge is 0.13 eV above the median of 3 series of measurements (whose values span 0.8 eV), and the barrier for holes is within 0.1 eV of the median of 2 series of measurements (whose values span 0.8 eV). Nitrogen moves the valence edge, and this design may miss by another amount.", "quench_ps": 13.8, "partly_crystallised": false, "strongest_bragg_peak_of_the_cations": 0.18, "barriers_ev": {"electrons": 1.767, "holes": 1.151}, "r2scan_gap_at_one_k_point_ev": 1.564, "largest_force_left_ev_angstrom": 0.259, "structure_from_learned_potential": {"lattice_angstrom": [[9.567, 5.524, 0.0], [-9.567, 5.524, 0.0], [0.0, 0.0, 45.585]], "sites_fractional": [["Ga", 0.9991, 0.4955, 0.6127], ["Ga", 0.1724, 0.8355, 0.6157], ["Ga", 0.996, 0.9969, 0.6199], ["Ga", 0.1739, 0.3397, 0.6133], ["Ga", 0.3341, 0.6702, 0.6145], ["Ga", 0.3258, 0.1676, 0.6214], ["Ga", 0.502, 0.5013, 0.6137], ["Ga", 0.6588, 0.8265, 0.6152], ["Ga", 0.5033, 0.0029, 0.6153], ["Ga", 0.6631, 0.3315, 0.6138], ["Ga", 0.8387, 0.6679, 0.6138], ["Ga", 0.8327, 0.1672, 0.6143], ["N", 0.1639, 0.6658, 0.601], ["N", 0.3356, 0.0067, 0.6028], ["N", 0.1607, 0.1635, 0.6032], ["N", 0.3395, 0.5056, 0.5998], ["N", 0.4995, 0.8345, 0.5999], ["N", 0.4941, 0.3291, 0.6018], ["N", 0.6714, 0.6672, 0.6011], ["N", 0.8294, 0.9949, 0.603], ["N", 0.6698, 0.1706, 0.6004], ["N", 0.8321, 0.499, 0.6004], ["N", 0.0046, 0.8374, 0.6023], ["N", 0.0022, 0.3314, 0.5997], ["Ga", 0.1667, 0.6671, 0.5583], ["Ga", 0.3342, 0.0023, 0.5597], ["Ga", 0.1661, 0.1651, 0.5599], ["Ga", 0.3342, 0.5011, 0.5578], ["Ga", 0.5002, 0.8338, 0.5581], ["Ga", 0.4978, 0.3314, 0.5591], ["Ga", 0.6672, 0.667, 0.5583], ["Ga", 0.8335, 0.999, 0.5595], ["Ga", 0.6671, 0.167, 0.5582], ["Ga", 0.8328, 0.4996, 0.558], ["Ga", 0.0014, 0.835, 0.5592], ["Ga", 0.0003, 0.3328, 0.5577], ["N", 0.0, 0.5, 0.5445], ["N", 0.1667, 0.8333, 0.5445], ["N", 0.0, 0.0, 0.5445], ["N", 0.1667, 0.3333, 0.5445], ["N", 0.3333, 0.6667, 0.5445], ["N", 0.3333, 0.1667, 0.5445], ["N", 0.5, 0.5, 0.5445], ["N", 0.6667, 0.8333, 0.5445], ["N", 0.5, 0.0, 0.5445], ["N", 0.6667, 0.3333, 0.5445], ["N", 0.8333, 0.6667, 0.5445], ["N", 0.8333, 0.1667, 0.5445], ["Ga", 0.0, 0.5, 0.5016], ["Ga", 0.1667, 0.8333, 0.5016], ["Ga", 0.0, 0.0, 0.5016], ["Ga", 0.1667, 0.3333, 0.5016], ["Ga", 0.3333, 0.6667, 0.5016], ["Ga", 0.3333, 0.1667, 0.5016], ["Ga", 0.5, 0.5, 0.5016], ["Ga", 0.6667, 0.8333, 0.5016], ["Ga", 0.5, 0.0, 0.5016], ["Ga", 0.6667, 0.3333, 0.5016], ["Ga", 0.8333, 0.6667, 0.5016], ["Ga", 0.8333, 0.1667, 0.5016], ["N", 0.1667, 0.6667, 0.4875], ["N", 0.3333, 1.0, 0.4875], ["N", 0.1667, 0.1667, 0.4875], ["N", 0.3333, 0.5, 0.4875], ["N", 0.5, 0.8333, 0.4875], ["N", 0.5, 0.3333, 0.4875], ["N", 0.6667, 0.6667, 0.4875], ["N", 0.8333, 1.0, 0.4875], ["N", 0.6667, 0.1667, 0.4875], ["N", 0.8333, 0.5, 0.4875], ["N", 0.0, 0.8333, 0.4875], ["N", 1.0, 0.3333, 0.4875], ["Ga", 0.1667, 0.6667, 0.4446], ["Ga", 0.3333, 1.0, 0.4446], ["Ga", 0.1667, 0.1667, 0.4446], ["Ga", 0.3333, 0.5, 0.4446], ["Ga", 0.5, 0.8333, 0.4446], ["Ga", 0.5, 0.3333, 0.4446], ["Ga", 0.6667, 0.6667, 0.4446], ["Ga", 0.8333, 1.0, 0.4446], ["Ga", 0.6667, 0.1667, 0.4446], ["Ga", 0.8333, 0.5, 0.4446], ["Ga", 0.0, 0.8333, 0.4446], ["Ga", 1.0, 0.3333, 0.4446], ["N", 0.0, 0.5, 0.4305], ["N", 0.1667, 0.8333, 0.4305], ["N", 0.0, 0.0, 0.4305], ["N", 0.1667, 0.3333, 0.4305], ["N", 0.3333, 0.6667, 0.4305], ["N", 0.3333, 0.1667, 0.4305], ["N", 0.5, 0.5, 0.4305], ["N", 0.6667, 0.8333, 0.4305], ["N", 0.5, 0.0, 0.4305], ["N", 0.6667, 0.3333, 0.4305], ["N", 0.8333, 0.6667, 0.4305], ["N", 0.8333, 0.1667, 0.4305], ["Ga", 0.0, 0.5, 0.3876], ["Ga", 0.1667, 0.8333, 0.3876], ["Ga", 0.0, 0.0, 0.3876], ["Ga", 0.1667, 0.3333, 0.3876], ["Ga", 0.3333, 0.6667, 0.3876], ["Ga", 0.3333, 0.1667, 0.3876], ["Ga", 0.5, 0.5, 0.3876], ["Ga", 0.6667, 0.8333, 0.3876], ["Ga", 0.5, 0.0, 0.3876], ["Ga", 0.6667, 0.3333, 0.3876], ["Ga", 0.8333, 0.6667, 0.3876], ["Ga", 0.8333, 0.1667, 0.3876], ["N", 0.1667, 0.6667, 0.3736], ["N", 0.3333, 1.0, 0.3736], ["N", 0.1667, 0.1667, 0.3736], ["N", 0.3333, 0.5, 0.3736], ["N", 0.5, 0.8333, 0.3736], ["N", 0.5, 0.3333, 0.3736], ["N", 0.6667, 0.6667, 0.3736], ["N", 0.8333, 1.0, 0.3736], ["N", 0.6667, 0.1667, 0.3736], ["N", 0.8333, 0.5, 0.3736], ["N", 0.0, 0.8333, 0.3736], ["N", 1.0, 0.3333, 0.3736], ["H", 0.3333, 1.0, 0.3512], ["H", 0.1667, 0.1667, 0.3512], ["H", 0.3333, 0.5, 0.3512], ["H", 0.5, 0.8333, 0.3512], ["H", 0.6667, 0.6667, 0.3512], ["H", 0.6667, 0.1667, 0.3512], ["H", 0.8333, 0.5, 0.3512], ["H", 0.0, 0.8333, 0.3512], ["H", 1.0, 0.3333, 0.3512], ["Ga", 0.0056, 0.4973, 0.002], ["Ga", 0.1685, 0.8296, 0.0045], ["Ga", 0.9953, 0.9986, 0.0005], ["Ga", 0.1733, 0.3356, 0.003], ["Ga", 0.3368, 0.6657, 0.9985], ["Ga", 0.3204, 0.1547, 0.9975], ["Ga", 0.5055, 0.501, 0.0023], ["Ga", 0.6654, 0.8386, 0.9981], ["Ga", 0.4969, 0.9995, 0.9996], ["Ga", 0.6737, 0.3313, 0.9999], ["Ga", 0.842, 0.667, 0.9983], ["Ga", 0.8351, 0.1649, 0.0023], ["N", 0.1714, 0.6616, 0.0156], ["N", 0.3335, 0.0016, 0.0151], ["N", 0.1646, 0.1642, 0.0148], ["N", 0.3415, 0.5029, 0.0149], ["N", 0.4961, 0.8336, 0.0138], ["N", 0.4977, 0.3272, 0.0102], ["N", 0.673, 0.6688, 0.0119], ["N", 0.83, 0.9966, 0.015], ["N", 0.6653, 0.1626, 0.0146], ["N", 0.8363, 0.4997, 0.0139], ["N", 0.9999, 0.8339, 0.0143], ["N", 0.005, 0.3324, 0.0157], ["Ga", 0.168, 0.6654, 0.0577], ["Ga", 0.3343, 0.0011, 0.0574], ["Ga", 0.1665, 0.1657, 0.0572], ["Ga", 0.3342, 0.5013, 0.0577], ["Ga", 0.4992, 0.8335, 0.0565], ["Ga", 0.4991, 0.3313, 0.0562], ["Ga", 0.6686, 0.6684, 0.0563], ["Ga", 0.8327, 0.9992, 0.0573], ["Ga", 0.666, 0.1654, 0.0572], ["Ga", 0.8338, 0.5005, 0.0569], ["Ga", 0.9993, 0.8336, 0.0572], ["Ga", 0.0006, 0.3333, 0.0579], ["N", 0.0, 0.5, 0.071], ["N", 0.1667, 0.8333, 0.071], ["N", 0.0, 0.0, 0.071], ["N", 0.1667, 0.3333, 0.071], ["N", 0.3333, 0.6667, 0.071], ["N", 0.3333, 0.1667, 0.071], ["N", 0.5, 0.5, 0.071], ["N", 0.6667, 0.8333, 0.071], ["N", 0.5, 0.0, 0.071], ["N", 0.6667, 0.3333, 0.071], ["N", 0.8333, 0.6667, 0.071], ["N", 0.8333, 0.1667, 0.071], ["Ga", 0.0, 0.5, 0.1139], ["Ga", 0.1667, 0.8333, 0.1139], ["Ga", 0.0, 0.0, 0.1139], ["Ga", 0.1667, 0.3333, 0.1139], ["Ga", 0.3333, 0.6667, 0.1139], ["Ga", 0.3333, 0.1667, 0.1139], ["Ga", 0.5, 0.5, 0.1139], ["Ga", 0.6667, 0.8333, 0.1139], ["Ga", 0.5, 0.0, 0.1139], ["Ga", 0.6667, 0.3333, 0.1139], ["Ga", 0.8333, 0.6667, 0.1139], ["Ga", 0.8333, 0.1667, 0.1139], ["N", 0.1667, 0.6667, 0.128], ["N", 0.3333, 1.0, 0.128], ["N", 0.1667, 0.1667, 0.128], ["N", 0.3333, 0.5, 0.128], ["N", 0.5, 0.8333, 0.128], ["N", 0.5, 0.3333, 0.128], ["N", 0.6667, 0.6667, 0.128], ["N", 0.8333, 1.0, 0.128], ["N", 0.6667, 0.1667, 0.128], ["N", 0.8333, 0.5, 0.128], ["N", 0.0, 0.8333, 0.128], ["N", 1.0, 0.3333, 0.128], ["Ga", 0.1667, 0.6667, 0.1709], ["Ga", 0.3333, 1.0, 0.1709], ["Ga", 0.1667, 0.1667, 0.1709], ["Ga", 0.3333, 0.5, 0.1709], ["Ga", 0.5, 0.8333, 0.1709], ["Ga", 0.5, 0.3333, 0.1709], ["Ga", 0.6667, 0.6667, 0.1709], ["Ga", 0.8333, 1.0, 0.1709], ["Ga", 0.6667, 0.1667, 0.1709], ["Ga", 0.8333, 0.5, 0.1709], ["Ga", 0.0, 0.8333, 0.1709], ["Ga", 1.0, 0.3333, 0.1709], ["N", 0.0, 0.5, 0.185], ["N", 0.1667, 0.8333, 0.185], ["N", 0.0, 0.0, 0.185], ["N", 0.1667, 0.3333, 0.185], ["N", 0.3333, 0.6667, 0.185], ["N", 0.3333, 0.1667, 0.185], ["N", 0.5, 0.5, 0.185], ["N", 0.6667, 0.8333, 0.185], ["N", 0.5, 0.0, 0.185], ["N", 0.6667, 0.3333, 0.185], ["N", 0.8333, 0.6667, 0.185], ["N", 0.8333, 0.1667, 0.185], ["Ga", 0.0, 0.5, 0.2279], ["Ga", 0.1667, 0.8333, 0.2279], ["Ga", 0.0, 0.0, 0.2279], ["Ga", 0.1667, 0.3333, 0.2279], ["Ga", 0.3333, 0.6667, 0.2279], ["Ga", 0.3333, 0.1667, 0.2279], ["Ga", 0.5, 0.5, 0.2279], ["Ga", 0.6667, 0.8333, 0.2279], ["Ga", 0.5, 0.0, 0.2279], ["Ga", 0.6667, 0.3333, 0.2279], ["Ga", 0.8333, 0.6667, 0.2279], ["Ga", 0.8333, 0.1667, 0.2279], ["N", 0.1667, 0.6667, 0.2419], ["N", 0.3333, 1.0, 0.2419], ["N", 0.1667, 0.1667, 0.2419], ["N", 0.3333, 0.5, 0.2419], ["N", 0.5, 0.8333, 0.2419], ["N", 0.5, 0.3333, 0.2419], ["N", 0.6667, 0.6667, 0.2419], ["N", 0.8333, 1.0, 0.2419], ["N", 0.6667, 0.1667, 0.2419], ["N", 0.8333, 0.5, 0.2419], ["N", 0.0, 0.8333, 0.2419], ["N", 1.0, 0.3333, 0.2419], ["H", 0.3333, 1.0, 0.2643], ["H", 0.1667, 0.1667, 0.2643], ["H", 0.3333, 0.5, 0.2643], ["H", 0.5, 0.8333, 0.2643], ["H", 0.6667, 0.6667, 0.2643], ["H", 0.6667, 0.1667, 0.2643], ["H", 0.8333, 0.5, 0.2643], ["H", 0.0, 0.8333, 0.2643], ["H", 1.0, 0.3333, 0.2643], ["O", 0.5925, 0.7796, 0.7443], ["O", 0.8768, 0.5222, 0.7051], ["O", 0.3646, 0.0403, 0.7071], ["O", 0.1171, 0.4774, 0.6957], ["Al", 0.7424, 0.8589, 0.7229], ["O", 0.3723, 0.0676, 0.9116], ["N", 0.7319, 0.3785, 0.8573], ["O", 0.4265, 0.6035, 0.7003], ["Al", 0.8139, 0.3999, 0.8198], ["O", 0.7208, 0.9653, 0.696], ["N", 0.8409, 0.8329, 0.9075], ["O", 0.8817, 0.5906, 0.8115], ["O", 0.6057, 0.6006, 0.9448], ["O", 0.4281, 0.845, 0.7011], ["Al", 0.2096, 0.2423, 0.8128], ["Ta", 0.529, 0.2866, 0.8449], ["Ta", 0.452, 0.5443, 0.8167], ["Al", 0.1538, 0.1349, 0.6841], ["Al", 0.0403, 0.5411, 0.7197], ["Al", 0.7796, 0.6819, 0.9297], ["Al", 0.7357, 0.5517, 0.7189], ["O", 0.9294, 0.3113, 0.8655], ["Al", 0.5579, 0.8911, 0.6735], ["O", 0.6904, 0.9593, 0.7911], ["Ta", 0.2442, 0.8604, 0.695], ["O", 0.2015, 0.8436, 0.6557], ["O", 0.1401, 0.796, 0.9156], ["O", 0.2438, 0.6126, 0.9047], ["Ta", 0.7342, 0.1666, 0.8653], ["N", 0.0577, 0.3171, 0.9214], ["Ta", 0.4125, 0.7395, 0.737], ["O", 0.3845, 0.4895, 0.9149], ["O", 0.8446, 0.078, 0.8846], ["Al", 0.2808, 0.5453, 0.6761], ["O", 0.8668, 0.2031, 0.9635], ["Al", 0.3371, 0.9663, 0.843], ["O", 0.7193, 0.5452, 0.9024], ["O", 0.0093, 0.4499, 0.7528], ["O", 0.3963, 0.3313, 0.8212], ["Al", 0.7913, 0.6386, 0.7863], ["O", 0.2207, 0.4299, 0.8677], ["O", 0.1742, 0.1075, 0.7232], ["Al", 0.6069, 0.3322, 0.7663], ["O", 0.6328, 0.3423, 0.8052], ["O", 0.7454, 0.8133, 0.8448], ["Al", 0.5333, 0.4588, 0.914], ["O", 0.2211, 0.9607, 0.7603], ["N", 0.7126, 0.2111, 0.9088], ["O", 0.4333, 0.0099, 0.8078], ["O", 0.7303, 0.512, 0.7567], ["O", 0.2424, 0.0929, 0.9589], ["O", 0.7465, 0.2009, 0.8188], ["O", 0.8864, 0.6707, 0.9579], ["Ta", 0.0474, 0.9817, 0.7571], ["Al", 0.8337, 0.4878, 0.6667], ["O", 0.4821, 0.5694, 0.8563], ["Al", 0.0229, 0.3369, 0.6697], ["O", 0.6355, 0.8537, 0.9602], ["O", 0.5802, 0.4271, 0.7037], ["O", 0.4376, 0.2558, 0.7565], ["Al", 0.8474, 0.5214, 0.8821], ["Al", 0.2355, 0.4872, 0.934], ["O", 0.028, 0.5054, 0.9613], ["N", 0.7531, 0.7171, 0.703], ["O", 0.0874, 0.1781, 0.8409], ["O", 0.6584, 0.2011, 0.7603], ["Al", 0.1777, 0.7129, 0.8864], ["Ta", 0.0686, 0.2591, 0.8751], ["O", 0.6632, 0.3579, 0.6549], ["O", 0.3547, 0.6326, 0.9586], ["Al", 0.2603, 0.9477, 0.9399], ["O", 0.5496, 0.014, 0.653], ["Al", 0.9222, 0.8023, 0.6802], ["O", 0.3155, 0.1116, 0.8518], ["Al", 0.0362, 0.6612, 0.943], ["Al", 0.8838, 0.0629, 0.6779], ["O", 0.0631, 0.8367, 0.7043], ["Al", 0.3736, 0.5857, 0.8839], ["Ta", 0.5593, 0.1899, 0.9338], ["O", 0.0183, 0.6395, 0.8631], ["O", 0.2427, 0.4195, 0.803], ["Ta", 0.1298, 0.4986, 0.7844], ["O", 0.9751, 0.0218, 0.9606], ["O", 0.4696, 0.3311, 0.882], ["O", 0.1764, 0.8061, 0.9655], ["O", 0.0398, 0.2066, 0.6918], ["O", 0.8712, 0.1824, 0.654], ["N", 0.1548, 0.1528, 0.901], ["O", 0.1872, 0.3971, 0.6518], ["Al", 0.2778, 0.8761, 0.7858], ["O", 0.115, 0.1221, 0.7846], ["O", 0.5167, 0.5011, 0.6543], ["Ta", 0.115, 0.1715, 0.9404], ["O", 0.6384, 0.9729, 0.8509], ["O", 0.7088, 0.3132, 0.9607], ["O", 0.5325, 0.1236, 0.8574], ["O", 0.3388, 0.6897, 0.6538], ["O", 0.4984, 0.3178, 0.9372], ["O", 0.1704, 0.6823, 0.7948], ["Ta", 0.7362, 0.873, 0.8833], ["Al", 0.3118, 0.158, 0.8882], ["N", 0.9822, 0.9777, 0.6629], ["O", 0.2967, 0.5777, 0.758], ["O", 0.1928, 0.7078, 0.7235], ["O", 0.6189, 0.7839, 0.6556], ["O", 0.2211, 0.3462, 0.9631], ["O", 0.5414, 0.7532, 0.9007], ["O", 0.8686, 0.6573, 0.6547], ["O", 0.921, 0.805, 0.7742], ["O", 0.9868, 0.4298, 0.8122], ["O", 0.4624, 0.0295, 0.9598], ["Al", 0.5017, 0.344, 0.6709], ["O", 0.9358, 0.5146, 0.9147], ["Al", 0.5257, 0.7083, 0.9396], ["Al", 0.5826, 0.6373, 0.6804], ["Al", 0.0567, 0.6956, 0.8249], ["O", 0.957, 0.4494, 0.6525], ["O", 0.418, 0.8764, 0.7635], ["Ta", 0.8931, 0.3275, 0.9336], ["Ta", 0.6167, 0.0759, 0.7906], ["Al", 0.64, 0.8576, 0.8235], ["O", 0.9029, 0.9831, 0.7365], ["Al", 0.3277, 0.1139, 0.7369], ["N", 0.3208, 0.2045, 0.6624], ["O", 0.178, 0.8746, 0.8196], ["O", 0.6246, 0.5984, 0.8], ["O", 0.3093, 0.8244, 0.8637], ["O", 0.47, 0.721, 0.8134]]}, "structure_after_r2scan": {"lattice_angstrom": [[9.567, 5.524, 0.0], [-9.567, 5.524, 0.0], [0.0, 0.0, 45.585]], "sites_fractional": [["Ga", 0.994, 0.4928, 0.613], ["Ga", 0.1685, 0.8369, 0.6132], ["Ga", 0.997, 0.9927, 0.6198], ["Ga", 0.1731, 0.3417, 0.6148], ["Ga", 0.3274, 0.6699, 0.617], ["Ga", 0.3247, 0.1665, 0.621], ["Ga", 0.4998, 0.502, 0.613], ["Ga", 0.6565, 0.8232, 0.6159], ["Ga", 0.4958, 0.999, 0.6157], ["Ga", 0.6584, 0.3295, 0.6137], ["Ga", 0.8352, 0.6649, 0.613], ["Ga", 0.8351, 0.1661, 0.6141], ["N", 0.1604, 0.6639, 0.6013], ["N", 0.3356, 0.0081, 0.6013], ["N", 0.1594, 0.1647, 0.6037], ["N", 0.3364, 0.5086, 0.6008], ["N", 0.4953, 0.8316, 0.6014], ["N", 0.4917, 0.3294, 0.6014], ["N", 0.6693, 0.6671, 0.6007], ["N", 0.8284, 0.9922, 0.6034], ["N", 0.6662, 0.1654, 0.6021], ["N", 0.8277, 0.4951, 0.6], ["N", 0.9997, 0.8345, 0.6011], ["N", 0.0012, 0.3308, 0.5998], ["Ga", 0.1665, 0.6665, 0.5585], ["Ga", 0.3348, 0.003, 0.559], ["Ga", 0.1659, 0.1657, 0.5601], ["Ga", 0.3335, 0.5016, 0.5583], ["Ga", 0.4991, 0.8329, 0.5588], ["Ga", 0.4975, 0.3315, 0.5588], ["Ga", 0.6671, 0.6672, 0.5581], ["Ga", 0.8334, 0.9982, 0.5597], ["Ga", 0.6664, 0.1661, 0.5588], ["Ga", 0.8325, 0.4992, 0.5577], ["Ga", 0.0003, 0.8347, 0.5585], ["Ga", 0.0006, 0.3328, 0.5578], ["N", 0.0, 0.5, 0.5445], ["N", 0.1667, 0.8333, 0.5445], ["N", 0.0, 0.0, 0.5445], ["N", 0.1667, 0.3333, 0.5445], ["N", 0.3333, 0.6667, 0.5445], ["N", 0.3333, 0.1667, 0.5445], ["N", 0.5, 0.5, 0.5445], ["N", 0.6667, 0.8333, 0.5445], ["N", 0.5, 0.0, 0.5445], ["N", 0.6667, 0.3333, 0.5445], ["N", 0.8333, 0.6667, 0.5445], ["N", 0.8333, 0.1667, 0.5445], ["Ga", 0.0, 0.5, 0.5016], ["Ga", 0.1667, 0.8333, 0.5016], ["Ga", 0.0, 0.0, 0.5016], ["Ga", 0.1667, 0.3333, 0.5016], ["Ga", 0.3333, 0.6667, 0.5016], ["Ga", 0.3333, 0.1667, 0.5016], ["Ga", 0.5, 0.5, 0.5016], ["Ga", 0.6667, 0.8333, 0.5016], ["Ga", 0.5, 0.0, 0.5016], ["Ga", 0.6667, 0.3333, 0.5016], ["Ga", 0.8333, 0.6667, 0.5016], ["Ga", 0.8333, 0.1667, 0.5016], ["N", 0.1667, 0.6667, 0.4875], ["N", 0.3333, 1.0, 0.4875], ["N", 0.1667, 0.1667, 0.4875], ["N", 0.3333, 0.5, 0.4875], ["N", 0.5, 0.8333, 0.4875], ["N", 0.5, 0.3333, 0.4875], ["N", 0.6667, 0.6667, 0.4875], ["N", 0.8333, 1.0, 0.4875], ["N", 0.6667, 0.1667, 0.4875], ["N", 0.8333, 0.5, 0.4875], ["N", 0.0, 0.8333, 0.4875], ["N", 1.0, 0.3333, 0.4875], ["Ga", 0.1667, 0.6667, 0.4446], ["Ga", 0.3333, 1.0, 0.4446], ["Ga", 0.1667, 0.1667, 0.4446], ["Ga", 0.3333, 0.5, 0.4446], ["Ga", 0.5, 0.8333, 0.4446], ["Ga", 0.5, 0.3333, 0.4446], ["Ga", 0.6667, 0.6667, 0.4446], ["Ga", 0.8333, 1.0, 0.4446], ["Ga", 0.6667, 0.1667, 0.4446], ["Ga", 0.8333, 0.5, 0.4446], ["Ga", 0.0, 0.8333, 0.4446], ["Ga", 1.0, 0.3333, 0.4446], ["N", 0.0, 0.5, 0.4305], ["N", 0.1667, 0.8333, 0.4305], ["N", 0.0, 0.0, 0.4305], ["N", 0.1667, 0.3333, 0.4305], ["N", 0.3333, 0.6667, 0.4305], ["N", 0.3333, 0.1667, 0.4305], ["N", 0.5, 0.5, 0.4305], ["N", 0.6667, 0.8333, 0.4305], ["N", 0.5, 0.0, 0.4305], ["N", 0.6667, 0.3333, 0.4305], ["N", 0.8333, 0.6667, 0.4305], ["N", 0.8333, 0.1667, 0.4305], ["Ga", 0.0, 0.5, 0.3876], ["Ga", 0.1667, 0.8333, 0.3876], ["Ga", 0.0, 0.0, 0.3876], ["Ga", 0.1667, 0.3333, 0.3876], ["Ga", 0.3333, 0.6667, 0.3876], ["Ga", 0.3333, 0.1667, 0.3876], ["Ga", 0.5, 0.5, 0.3876], ["Ga", 0.6667, 0.8333, 0.3876], ["Ga", 0.5, 0.0, 0.3876], ["Ga", 0.6667, 0.3333, 0.3876], ["Ga", 0.8333, 0.6667, 0.3876], ["Ga", 0.8333, 0.1667, 0.3876], ["N", 0.1667, 0.6667, 0.3736], ["N", 0.3333, 1.0, 0.3736], ["N", 0.1667, 0.1667, 0.3736], ["N", 0.3333, 0.5, 0.3736], ["N", 0.5, 0.8333, 0.3736], ["N", 0.5, 0.3333, 0.3736], ["N", 0.6667, 0.6667, 0.3736], ["N", 0.8333, 1.0, 0.3736], ["N", 0.6667, 0.1667, 0.3736], ["N", 0.8333, 0.5, 0.3736], ["N", 0.0, 0.8333, 0.3736], ["N", 1.0, 0.3333, 0.3736], ["H", 0.3333, 1.0, 0.3512], ["H", 0.1667, 0.1667, 0.3512], ["H", 0.3333, 0.5, 0.3512], ["H", 0.5, 0.8333, 0.3512], ["H", 0.6667, 0.6667, 0.3512], ["H", 0.6667, 0.1667, 0.3512], ["H", 0.8333, 0.5, 0.3512], ["H", 0.0, 0.8333, 0.3512], ["H", 1.0, 0.3333, 0.3512], ["Ga", 0.0068, 0.5007, 0.0012], ["Ga", 0.1708, 0.8337, 0.0034], ["Ga", 0.001, 0.0023, 0.0005], ["Ga", 0.1736, 0.3361, 0.0024], ["Ga", 0.3348, 0.6675, 0.0002], ["Ga", 0.3234, 0.1556, 0.9986], ["Ga", 0.5115, 0.5076, 0.9963], ["Ga", 0.6646, 0.8381, 0.9982], ["Ga", 0.5003, 0.0016, 0.0009], ["Ga", 0.6723, 0.3326, 0.0], ["Ga", 0.8405, 0.6697, 0.0006], ["Ga", 0.836, 0.1661, 0.9999], ["N", 0.1697, 0.6642, 0.0157], ["N", 0.336, 0.0005, 0.0159], ["N", 0.1673, 0.1681, 0.0151], ["N", 0.3441, 0.5029, 0.0133], ["N", 0.4973, 0.8346, 0.0144], ["N", 0.5001, 0.3325, 0.0102], ["N", 0.6725, 0.6706, 0.0127], ["N", 0.8314, 0.9993, 0.0141], ["N", 0.6702, 0.1664, 0.0143], ["N", 0.8377, 0.5008, 0.0139], ["N", 0.0028, 0.8369, 0.0146], ["N", 0.0035, 0.3336, 0.0144], ["Ga", 0.1675, 0.6661, 0.0577], ["Ga", 0.3343, 0.0006, 0.0577], ["Ga", 0.1667, 0.1664, 0.0573], ["Ga", 0.3358, 0.5009, 0.0566], ["Ga", 0.4996, 0.8338, 0.0568], ["Ga", 0.4993, 0.3334, 0.0554], ["Ga", 0.667, 0.6674, 0.0561], ["Ga", 0.8324, 0.9996, 0.0567], ["Ga", 0.6672, 0.1662, 0.057], ["Ga", 0.834, 0.5002, 0.0569], ["Ga", 1.0, 0.8342, 0.0573], ["Ga", 0.0, 0.333, 0.0572], ["N", 0.0, 0.5, 0.071], ["N", 0.1667, 0.8333, 0.071], ["N", 0.0, 0.0, 0.071], ["N", 0.1667, 0.3333, 0.071], ["N", 0.3333, 0.6667, 0.071], ["N", 0.3333, 0.1667, 0.071], ["N", 0.5, 0.5, 0.071], ["N", 0.6667, 0.8333, 0.071], ["N", 0.5, 0.0, 0.071], ["N", 0.6667, 0.3333, 0.071], ["N", 0.8333, 0.6667, 0.071], ["N", 0.8333, 0.1667, 0.071], ["Ga", 0.0, 0.5, 0.1139], ["Ga", 0.1667, 0.8333, 0.1139], ["Ga", 0.0, 0.0, 0.1139], ["Ga", 0.1667, 0.3333, 0.1139], ["Ga", 0.3333, 0.6667, 0.1139], ["Ga", 0.3333, 0.1667, 0.1139], ["Ga", 0.5, 0.5, 0.1139], ["Ga", 0.6667, 0.8333, 0.1139], ["Ga", 0.5, 0.0, 0.1139], ["Ga", 0.6667, 0.3333, 0.1139], ["Ga", 0.8333, 0.6667, 0.1139], ["Ga", 0.8333, 0.1667, 0.1139], ["N", 0.1667, 0.6667, 0.128], ["N", 0.3333, 1.0, 0.128], ["N", 0.1667, 0.1667, 0.128], ["N", 0.3333, 0.5, 0.128], ["N", 0.5, 0.8333, 0.128], ["N", 0.5, 0.3333, 0.128], ["N", 0.6667, 0.6667, 0.128], ["N", 0.8333, 1.0, 0.128], ["N", 0.6667, 0.1667, 0.128], ["N", 0.8333, 0.5, 0.128], ["N", 0.0, 0.8333, 0.128], ["N", 1.0, 0.3333, 0.128], ["Ga", 0.1667, 0.6667, 0.1709], ["Ga", 0.3333, 1.0, 0.1709], ["Ga", 0.1667, 0.1667, 0.1709], ["Ga", 0.3333, 0.5, 0.1709], ["Ga", 0.5, 0.8333, 0.1709], ["Ga", 0.5, 0.3333, 0.1709], ["Ga", 0.6667, 0.6667, 0.1709], ["Ga", 0.8333, 1.0, 0.1709], ["Ga", 0.6667, 0.1667, 0.1709], ["Ga", 0.8333, 0.5, 0.1709], ["Ga", 0.0, 0.8333, 0.1709], ["Ga", 1.0, 0.3333, 0.1709], ["N", 0.0, 0.5, 0.185], ["N", 0.1667, 0.8333, 0.185], ["N", 0.0, 0.0, 0.185], ["N", 0.1667, 0.3333, 0.185], ["N", 0.3333, 0.6667, 0.185], ["N", 0.3333, 0.1667, 0.185], ["N", 0.5, 0.5, 0.185], ["N", 0.6667, 0.8333, 0.185], ["N", 0.5, 0.0, 0.185], ["N", 0.6667, 0.3333, 0.185], ["N", 0.8333, 0.6667, 0.185], ["N", 0.8333, 0.1667, 0.185], ["Ga", 0.0, 0.5, 0.2279], ["Ga", 0.1667, 0.8333, 0.2279], ["Ga", 0.0, 0.0, 0.2279], ["Ga", 0.1667, 0.3333, 0.2279], ["Ga", 0.3333, 0.6667, 0.2279], ["Ga", 0.3333, 0.1667, 0.2279], ["Ga", 0.5, 0.5, 0.2279], ["Ga", 0.6667, 0.8333, 0.2279], ["Ga", 0.5, 0.0, 0.2279], ["Ga", 0.6667, 0.3333, 0.2279], ["Ga", 0.8333, 0.6667, 0.2279], ["Ga", 0.8333, 0.1667, 0.2279], ["N", 0.1667, 0.6667, 0.2419], ["N", 0.3333, 1.0, 0.2419], ["N", 0.1667, 0.1667, 0.2419], ["N", 0.3333, 0.5, 0.2419], ["N", 0.5, 0.8333, 0.2419], ["N", 0.5, 0.3333, 0.2419], ["N", 0.6667, 0.6667, 0.2419], ["N", 0.8333, 1.0, 0.2419], ["N", 0.6667, 0.1667, 0.2419], ["N", 0.8333, 0.5, 0.2419], ["N", 0.0, 0.8333, 0.2419], ["N", 1.0, 0.3333, 0.2419], ["H", 0.3333, 1.0, 0.2643], ["H", 0.1667, 0.1667, 0.2643], ["H", 0.3333, 0.5, 0.2643], ["H", 0.5, 0.8333, 0.2643], ["H", 0.6667, 0.6667, 0.2643], ["H", 0.6667, 0.1667, 0.2643], ["H", 0.8333, 0.5, 0.2643], ["H", 0.0, 0.8333, 0.2643], ["H", 1.0, 0.3333, 0.2643], ["O", 0.5972, 0.7778, 0.7446], ["O", 0.8494, 0.5046, 0.7046], ["O", 0.3511, 0.0154, 0.7046], ["O", 0.0892, 0.4704, 0.6971], ["Al", 0.7508, 0.8613, 0.7242], ["O", 0.3348, 0.0615, 0.9122], ["N", 0.7024, 0.3898, 0.8576], ["O", 0.4177, 0.6028, 0.701], ["Al", 0.7864, 0.3905, 0.8203], ["O", 0.7437, 0.9754, 0.6966], ["N", 0.8077, 0.8276, 0.9124], ["O", 0.8609, 0.5849, 0.812], ["O", 0.5693, 0.5799, 0.9523], ["O", 0.4732, 0.8689, 0.7043], ["Al", 0.1911, 0.2487, 0.8141], ["Ta", 0.5037, 0.2894, 0.8465], ["Ta", 0.428, 0.5484, 0.8183], ["Al", 0.1585, 0.124, 0.6837], ["Al", 0.0438, 0.5903, 0.7141], ["Al", 0.7458, 0.6748, 0.9345], ["Al", 0.7277, 0.5506, 0.7198], ["O", 0.8926, 0.3043, 0.8617], ["Al", 0.588, 0.9123, 0.6755], ["O", 0.682, 0.9605, 0.7945], ["Ta", 0.291, 0.8532, 0.6839], ["O", 0.1981, 0.8744, 0.6519], ["O", 0.0943, 0.7953, 0.915], ["O", 0.2171, 0.6244, 0.9065], ["Ta", 0.7006, 0.1554, 0.8657], ["N", 0.0205, 0.3412, 0.9171], ["Ta", 0.4152, 0.7411, 0.7383], ["O", 0.3655, 0.5035, 0.9174], ["O", 0.814, 0.079, 0.8883], ["Al", 0.2617, 0.55, 0.6808], ["O", 0.8638, 0.1924, 0.9591], ["Al", 0.3083, 0.9719, 0.8444], ["O", 0.6819, 0.5449, 0.9057], ["O", 0.0229, 0.5306, 0.751], ["O", 0.376, 0.3357, 0.823], ["Al", 0.7652, 0.6288, 0.7872], ["O", 0.1968, 0.4552, 0.8664], ["O", 0.1538, 0.069, 0.7223], ["Al", 0.5854, 0.3187, 0.7668], ["O", 0.6045, 0.3353, 0.8057], ["O", 0.7284, 0.8156, 0.8495], ["Al", 0.4969, 0.4476, 0.9168], ["O", 0.2017, 0.9362, 0.7606], ["N", 0.6765, 0.2105, 0.9085], ["O", 0.4084, 0.0057, 0.8099], ["O", 0.7037, 0.5016, 0.7574], ["O", 0.248, 0.0774, 0.9633], ["O", 0.7063, 0.1888, 0.8214], ["O", 0.8636, 0.6646, 0.9596], ["Ta", 0.0371, 0.975, 0.7606], ["Al", 0.8199, 0.4783, 0.6665], ["O", 0.4559, 0.5713, 0.8582], ["Al", 0.0155, 0.3345, 0.6706], ["O", 0.6203, 0.8359, 0.9603], ["O", 0.5689, 0.4553, 0.7015], ["O", 0.424, 0.2287, 0.752], ["Al", 0.8123, 0.53, 0.8832], ["Al", 0.1863, 0.5003, 0.9372], ["O", 0.0281, 0.5114, 0.9595], ["N", 0.7655, 0.7235, 0.7038], ["O", 0.067, 0.1891, 0.8417], ["O", 0.6487, 0.1948, 0.7627], ["Al", 0.1467, 0.7177, 0.8873], ["Ta", 0.049, 0.2821, 0.874], ["O", 0.6496, 0.3513, 0.6549], ["O", 0.3275, 0.6353, 0.96], ["Al", 0.2081, 0.9402, 0.9393], ["O", 0.4967, 0.9782, 0.6558], ["Al", 0.9347, 0.787, 0.68], ["O", 0.2814, 0.1128, 0.8535], ["Al", 0.0111, 0.6586, 0.9434], ["Al", 0.9005, 0.0608, 0.6773], ["O", 0.065, 0.7564, 0.698], ["Al", 0.3502, 0.5945, 0.886], ["Ta", 0.5168, 0.1742, 0.9339], ["O", 0.9872, 0.6413, 0.8643], ["O", 0.2235, 0.4235, 0.8037], ["Ta", 0.1092, 0.5077, 0.783], ["O", 0.9817, 0.024, 0.9612], ["O", 0.4378, 0.3263, 0.885], ["O", 0.158, 0.7983, 0.9642], ["O", 0.0537, 0.2074, 0.69], ["O", 0.8697, 0.1725, 0.6543], ["N", 0.1256, 0.1772, 0.9026], ["O", 0.1824, 0.4124, 0.6524], ["Al", 0.2622, 0.869, 0.7889], ["O", 0.1139, 0.122, 0.7864], ["O", 0.512, 0.5062, 0.653], ["Ta", 0.0381, 0.1838, 0.9385], ["O", 0.6083, 0.9641, 0.8532], ["O", 0.7039, 0.3187, 0.9602], ["O", 0.5019, 0.1235, 0.859], ["O", 0.3034, 0.6942, 0.6574], ["O", 0.4761, 0.3144, 0.9414], ["O", 0.1591, 0.6802, 0.8012], ["Ta", 0.7101, 0.8732, 0.8877], ["Al", 0.2731, 0.1609, 0.8896], ["N", 0.9907, 0.9674, 0.6634], ["O", 0.2899, 0.5832, 0.7601], ["O", 0.239, 0.7064, 0.7152], ["O", 0.6127, 0.7846, 0.6566], ["O", 0.174, 0.3403, 0.9609], ["O", 0.5139, 0.7568, 0.903], ["O", 0.8581, 0.6469, 0.6533], ["O", 0.901, 0.7952, 0.7752], ["O", 0.9471, 0.4077, 0.8053], ["O", 0.487, 0.0391, 0.9613], ["Al", 0.4945, 0.3504, 0.6701], ["O", 0.8996, 0.5156, 0.9155], ["Al", 0.4909, 0.6928, 0.9411], ["Al", 0.5763, 0.6255, 0.6831], ["Al", 0.0313, 0.6997, 0.8266], ["O", 0.9399, 0.4363, 0.6518], ["O", 0.4144, 0.8783, 0.7663], ["Ta", 0.846, 0.3274, 0.9319], ["Ta", 0.5877, 0.0579, 0.7908], ["Al", 0.6262, 0.8558, 0.8264], ["O", 0.9007, 0.9912, 0.7407], ["Al", 0.3096, 0.0768, 0.7354], ["N", 0.3215, 0.2052, 0.6618], ["O", 0.1506, 0.8773, 0.8197], ["O", 0.6029, 0.5974, 0.8021], ["O", 0.2773, 0.8286, 0.8647], ["O", 0.4552, 0.7281, 0.8151]]}, "definitions": "The barrier for holes is the channel's valence edge less the insulator's, and that for electrons is the insulator's conduction edge less the channel's. By our own rule, the glass's valence edge passes over one filled level for every 20 anions, which in oxides usually puts it 0.2 to 0.7 eV under the highest, and with nitrogen can put it further. Its conduction edge passes over up to as many empty levels that are spread over fewer than ten atoms.", "run_times": ["r²SCAN and HSE06 on the channel's crystal (4 atoms): 11 s on 16 vCPUs (Intel Xeon).", "melt, quench and vibrations of the glass with PET-MAD, 6 runs (117 atoms): 2,170 to 2,951 s each on 4 vCPUs (AMD EPYC).", "r²SCAN relaxation of the glass in the DFT code, 6 runs (117 atoms): 241 to 539 s each on 16 vCPUs (AMD EPYC, Intel Xeon).", "levels of the glass in the DFT code, once with HSE06 and twice with dielectric-dependent PBE0, 6 runs (117 atoms): 189 to 455 s each on 16 vCPUs (AMD EPYC).", "melt and quench of the insulator on the channel with PET-MAD, 10 runs (296 atoms): 775 to 1,943 s each on 16 vCPUs (AMD EPYC, Intel Xeon).", "r²SCAN relaxation of the stack in the DFT code, 10 runs (386 atoms): 310 to 658 s each on 16 vCPUs (AMD EPYC, Intel Xeon)."]}